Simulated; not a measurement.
{"formula": "C14H14CoN2O4", "space_group": "P-1", "property": "band gap and magnetic moments under pressure", "method": {"name": "r²SCAN+rVV10, from cells of slightly less and more volume with the shape and atoms relaxed, at 0 K", "program": "dft", "known_error": "In our tests of r²SCAN on nine mostly stiff crystals without moments, the gap's dE/d ln V was on average 1.0 eV from the measured one and its dE/dP 7 meV per GPa, though a soft crystal's error per GPa can be many times that, and those tests say nothing of a magnet's slopes."}, "notes": ["Its molecules, chains or layers are only weakly bound to one another, so the modulus, and any slope per GPa, is rough.", "The remaining notes are on the crystal's structure and ground state.", "Without a U, the gap in r²SCAN+rVV10 of a compound with moments on an open d shell can be several times too narrow.", "r²SCAN+rVV10 can choose the wrong magnetic order, or give one to a crystal that really has none."], "caution": "Some of these results are doubtful; see the notes after them.", "structure": {"cell": {"a": 7.8, "b": 8.944, "c": 10.484, "alpha": 109.18, "beta": 99.83, "gamma": 99.99}, "sites": [["N", "2i", 0.158, 0.176, 0.3344], ["N", "2i", 0.1712, 0.7969, 0.9698], ["H", "2i", -0.0183, 0.6262, 0.9964], ["H", "2i", 0.0382, 0.5951, 0.2235], ["H", "2i", 0.0323, 0.9752, 0.6209], ["H", "2i", 0.0439, 0.7678, 0.4014], ["H", "2i", 0.3131, 0.3641, 0.8852], ["H", "2i", 0.3418, 0.3474, 0.3042], ["H", "2i", 0.3489, 0.5725, 0.5186], ["H", "2i", 0.3647, 0.7453, 0.7034], ["H", "2i", 0.3655, 0.9449, 0.9227], ["H", "2i", 0.3454, 0.1199, 0.6165], ["H", "2i", 0.4199, 0.4162, 0.0649], ["H", "2i", 0.4777, 0.2657, 0.9339], ["H", "2i", 0.4888, 0.8356, 0.4731], ["H", "2i", 0.4927, 0.6897, 0.3137], ["Co", "2i", 0.1672, 0.984, 0.155], ["C", "2i", 0.0458, 0.266, 0.5387], ["C", "2i", 0.0513, 0.148, 0.4159], ["C", "2i", 0.0534, 0.5227, 0.8031], ["C", "2i", 0.0635, 0.6466, 0.927], ["C", "2i", 0.1559, 0.4239, 0.5826], ["C", "2i", 0.1607, 0.5523, 0.7153], ["C", "2i", 0.2261, 0.1855, 0.9717], ["C", "2i", 0.2604, 0.3279, 0.3741], ["C", "2i", 0.2629, 0.4531, 0.4948], ["C", "2i", 0.2749, 0.7084, 0.7615], ["C", "2i", 0.2762, 0.8247, 0.8873], ["C", "2i", 0.3669, 0.3178, 0.9633], ["C", "2i", 0.388, 0.887, 0.293], ["C", "2i", 0.4844, 0.1793, 0.6287], ["O", "2i", 0.0948, 0.1108, 0.8674], ["O", "2i", 0.2215, 0.8452, 0.2845], ["O", "2i", 0.2499, 0.1572, 0.0824], ["O", "2i", 0.4446, 0.9816, 0.2343]], "relaxed_in": "r²SCAN+rVV10", "starting_structure": "a measured one from the Crystallography Open Database"}, "values": {"gap_slope_with_pressure_meV_per_GPa": -24.7, "gap_slope_with_log_volume_eV": 0.35, "least_direct_gap_slope_with_log_volume_eV": 0.34, "log_moment_slope_with_log_volume": -0.01, "hydrostatic_bulk_modulus_GPa": 14.3}, "ground_state": {"method": "r²SCAN+rVV10", "program": "dft", "energy_above_hull_meV_per_atom": 165, "band_gap_eV": 1.21, "magnetic_order": "antiferromagnetic"}, "notes_on_the_results": {"notes": ["With 2% less and more volume (steps of 0.02 in ln V), and the shape and atoms relaxed, in the same magnetic order, the pressure changes by +0.31 and −0.26 GPa, which is a bulk modulus of 14.3 GPa. Each 1% of volume changes a by 0.75%, b by 0.21% and c by 0.24%, and the angles too.", "The r²SCAN+rVV10 gap changes by −8 meV when squeezed and by +6 meV when stretched, so dE/d ln V is 0.35 eV and dE/dP is −24.7 meV per GPa.", "The gap stays direct, so the least direct gap has nearly the same slope.", "The integral of the spin density's size, which is 0.09 μB per atom, changes by +0.02% when squeezed and by −0.03% when stretched, so d ln m/d ln V is −0.01.", "A slope of under 1 eV in the volume is within the method's error, so even its sign is unsure.", "The remaining notes are on the crystal's structure and ground state.", "Its volume ends 5% smaller than in the measured structure from which it began. The calculation leaves out thermal and zero-point expansion."]}, "run_times": {"this_property": ["r²SCAN+rVV10 relaxation in a fixed cell, 11 runs (140 atoms, 48 k-points, spin-polarised): from 5.2 min (4 steps) to 14 min (9 steps) on 16 vCPUs (AMD EPYC), summing to 1.9 h.", "r²SCAN+rVV10 single point with band energies, 3 runs (140 atoms, 48 k-points, bands at 34 k-points, spin-polarised): 2.4 to 3.0 min each on 16 vCPUs (AMD EPYC), summing to 8.0 min.", "Together these used 32 vCPU-hours."]}}